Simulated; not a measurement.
{"formula": "BaSiN2", "space_group": "Cmce", "property": "point defect", "of": {"defect": "interstitial Si"}, "method": {"name": "DD-RSH-CAM supercell at one k-point, with the atoms held where r²SCAN left them after a search in PBEsol, and corrected for its size", "program": "VASP 6.6.1, with our DFT code for the band gap and the permittivities, and pydefect 0.10.1 for the correction", "known_error": "This sort of defect wasn't checked systematically, but donors' levels deeper than 0.1 eV were 0.4 eV from measured ones on average, and anion vacancies' 0.2 eV."}, "notes": ["Charges from +4 to 0 were calculated, in a supercell of 64 atoms whose images lie 9.9 Å apart. There, at one mean-value k-point, away from Γ, VASP relaxed 19 defect structures with PBEsol, and then, with r²SCAN, the best at each charge that the defect held. A relaxation stops, often at its first step in the second functional, once it is predicted to gain under 4 meV more in the first or 8 meV in the second, and that gain is counted. One that runs out of steps may have up to 50 meV left. The size correction (after Kumagai and Oba) uses a static permittivity of 14.2 to 15.8 by axis.", "Each charge's spin was chosen at a k-point that splits degenerate levels, and in PBEsol unless another came close there, so a higher one may be the true one. Only its likeliest places were calculated, so a lower one may have been missed. Only the nearest neighbours are listed, so longer bonds may be left out.", "The remaining notes are on the crystal's structure and ground state.", "The gap in r²SCAN is typically 20 to 30% too narrow, by our tests."], "caution": "Some of these results are doubtful; see the notes after them.", "structure": {"cell": {"a": 5.612, "b": 11.447, "c": 7.594}, "sites": [["Ba", "8f", 0, 0.1639, 0.0639], ["Si", "8f", 0, 0.0487, 0.6402], ["N", "8e", 0.25, 0.4045, 0.25], ["N", "8f", 0, 0.1012, 0.4201]], "relaxed_in": "r²SCAN", "starting_structure": "a measured one from the Crystallography Open Database"}, "values": {"host_band_gap_eV": 4.79, "stable_charges": [4, 3, 2, 1, 0], "further_charges_may_be_stable": true, "transition_levels": [{"charges": "+4/+3", "above_valence_band_eV": 0.86, "below_conduction_band_eV": 3.94}, {"charges": "+3/+2", "above_valence_band_eV": 1.28, "below_conduction_band_eV": 3.51}, {"charges": "+2/+1", "above_valence_band_eV": 1.73, "below_conduction_band_eV": 3.07}, {"charges": "+1/0", "above_valence_band_eV": 2.94, "below_conduction_band_eV": 1.86}]}, "ground_state": {"method": "r²SCAN", "program": "our DFT code", "energy_above_hull_meV_per_atom": 0, "magnetic_order": "none"}, "notes_on_the_results": {"notes": ["VASP then ran DD-RSH-CAM on five of the defect's structures and on the perfect cell, with the atoms held. Those are the states that were stable in r²SCAN or might become so, and the hybrid hasn't tested any other charge. The valence-band top is the perfect cell's highest level, moved by r²SCAN's step from its k-point to the true top, and the gap of 4.8 eV is DD-RSH-CAM's by our DFT code. DD-RSH-CAM's share of exact exchange falls from 100% at short range to 20% at long range, which is the inverse of the crystal's electronic permittivity, and is half way between at 0.3 Å.", "As the Fermi level rises through the gap, the defect's charge goes from +4 to +3, then +2, then +1, then 0. (+4/+3) lies 0.86 eV above the valence-band top and 3.94 eV below the conduction-band bottom. (+3/+2) lies 1.28 eV above the valence-band top and 3.51 eV below the conduction-band bottom. (+2/+1) lies 1.73 eV above the valence-band top and 3.07 eV below the conduction-band bottom. (+1/0) lies 2.94 eV above the valence-band top and 1.86 eV below the conduction-band bottom. No negative state was found to be stable in the gap.", "Counting from the valence-band top, the study from r²SCAN's energies, in HSE06's gap of 4.1 eV, has (+4/+3) at 0.48 eV; (+3/+2) at 0.95 eV; (+2/+1) at 1.40 eV; (+1/0) at 2.58 eV. That puts (+4/+3) 3.64 eV, (+3/+2) 3.17 eV, (+2/+1) 2.73 eV and (+1/0) 1.54 eV below HSE06's conduction-band bottom.", "At a charge of +2, it has 3 N at 1.89 to 1.93 Å, and one Ba atom has moved 1.0 Å away from it. At a charge of +1, with one unpaired electron and 42% of the atoms' spin on one Si, it has 2 N at 1.77 to 1.93 Å. At a charge of +3, with one unpaired electron and 60% of the atoms' spin on one Si and one Ba, it has 3 N at 1.76 to 1.80 Å, and one Ba atom has moved 0.8 Å away from it. At a charge of 0, it has 2 N at 1.88 Å, and one Ba atom has moved 1.2 Å away from it. At a charge of +4, it has 3 N at 1.68 to 1.72 Å.", "No run was made at a negative charge, since the search stops where PBEsol shows no level of the defect's own for more electrons, so such a state isn't ruled out."]}, "run_times": {"this_property": ["Our DFT code, r²SCAN DFPT permittivity and Born charges with their ground state (16 atoms, 45 k-points, further k-points of its own for the field's response): 13 s on 16 vCPUs (AMD EPYC).", "Our DFT code, RPA@r²SCAN dielectric matrix at one q-point with its ground state (16 atoms, 3 k-points, 1,017 empty bands, 150 eV screening cutoff): 18 s on 16 vCPUs (AMD EPYC).", "Our DFT code, DD-RSH-CAM single point (16 atoms, 32 k-points): 37 s on 16 vCPUs (AMD EPYC).", "Our DFT code, DD-RSH-CAM's screened stand-in single point with band energies (16 atoms, 32 k-points, bands at 4 k-points): 79 s on 16 vCPUs (AMD EPYC).", "Our DFT code, r²SCAN single point (16 atoms, 45 k-points): 7 s on 4 vCPUs (AMD EPYC).", "Our DFT code, HSE06 single point with band energies (16 atoms, 32 k-points, bands at 4 k-points): 44 s on 16 vCPUs (AMD EPYC).", "Our DFT code, r²SCAN single point with band energies (16 atoms, 90 k-points, bands at 4 k-points): 12 s on 4 vCPUs (AMD EPYC).", "Our DFT code, r²SCAN DFPT Γ-point phonons, permittivity and Born charges with their ground state (16 atoms, 45 k-points, further k-points of its own for the field's response): 33 s on 16 vCPUs (AMD EPYC).", "pydefect, finite-size charge corrections, 22 runs: 2 to 3 s each on 4 vCPUs (AMD EPYC), summing to 59 s.", "Its runs, timed or not, include those on the perfect crystal, and the semilocal search for the defect's structures."]}}